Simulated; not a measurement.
{"formula": "Sc6Al2ON", "space_group": "Fm-3m", "property": "Bader charges", "method": {"name": "r²SCAN, with Bader's analysis of the density", "program": "our DFT code", "known_error": "In our tests on over 100 crystals, our DFT code's and VASP's mean charges of an element differed by 0.01 e in the median, and by about 0.3 e at most, in perchlorates, where our DFT code's match a calculation with all the electrons."}, "notes": ["A Bader charge is not an oxidation state: in a salt it's usually smaller, and in an alloy it also counts how the atoms share the space.", "Our own script averages the atoms' charges, and gives any maximum of the density on a bond between two like atoms of a non-metal or metalloid to those atoms.", "Electrons between the atoms, as in an electride, count as an atom's unless the density has a maximum there."], "structure": {"cell": {"a": 8.774}, "sites": [["Sc", "24e", 0.252, 0, 0], ["Al", "8c", 0.25, 0.25, 0.25], ["O", "4a", 0, 0, 0], ["N", "4b", 0.5, 0.5, 0.5]], "relaxed_in": "r²SCAN", "starting_structure": "a calculated one from the Alexandria database"}, "values": {"mean_charges_e": {"Sc": 1.38, "Al": -2.3, "O": -1.59, "N": -2.1}, "mean_basin_volumes_Å3": {"Sc": 12.2, "Al": 34.8, "O": 12.2, "N": 14.1}}, "ground_state": {"method": "r²SCAN", "program": "our DFT code", "energy_above_hull_meV_per_atom": 0, "magnetic_order": "none"}, "run_times": {"this_property": ["Our DFT code, r²SCAN single point with Bader charges (10 atoms, 8×8×8 k-mesh): 13 s on 4 vCPUs (AMD EPYC)."]}}